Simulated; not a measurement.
{"formula": "NaCo(HCO2)3", "space_group": "C2", "property": "Bader charges", "method": {"name": "r²SCAN+U (U = 2.3 eV on Co), with Bader's analysis of the density", "program": "our DFT code", "known_error": "In our tests on over 100 crystals, our DFT code's and VASP's mean charges of an element differed by 0.01 e in the median, and by about 0.3 e at most, in perchlorates, where our DFT code's match a calculation with all the electrons."}, "notes": ["A Bader charge is not an oxidation state: in a salt it's usually smaller, and in an alloy it also counts how the atoms share the space.", "Our own script averages the atoms' charges, and gives any maximum of the density on a bond between two like atoms of a non-metal or metalloid to those atoms.", "The remaining notes are on the crystal's structure and ground state.", "In our tests on oxides, the gap in r²SCAN with a U missed measured ones by 0.5 eV on average, and was about as often too wide as too narrow.", "r²SCAN+U can choose the wrong magnetic order, or give one to a crystal that really has none."], "caution": "The crystal's structure or ground state is in some doubt; see the notes after the results.", "structure": {"cell": {"a": 12.611, "b": 8.987, "c": 8.843, "beta": 133.48}, "sites": [["Na", "4c", 0.0889, 0, 0.237], ["Co", "4c", 0.0958, 0.3188, 0.4367], ["H", "2a", 0, 0.4486, 0], ["H", "2b", 0, 0.9117, 0.5], ["H", "4c", 0.0088, 0.6587, 0.7693], ["H", "4c", 0.2127, 0.4022, 0.9903], ["C", "2a", 0, 0.3255, 0], ["C", "2b", 0, 0.0348, 0.5], ["C", "4c", 0.1116, 0.6518, 0.3578], ["C", "4c", 0.2303, 0.4015, 0.8837], ["O", "4c", 0.0374, 0.2601, 0.156], ["O", "4c", 0.0538, 0.0964, 0.4388], ["O", "4c", 0.1186, 0.3649, 0.696], ["O", "4c", 0.1485, 0.9346, 0.0477], ["O", "4c", 0.1661, 0.532, 0.4569], ["O", "4c", 0.1811, 0.7665, 0.3892]], "relaxed_in": "r²SCAN+U (U = 2.3 eV on Co)", "starting_structure": "a calculated one from the Alexandria database"}, "values": {"mean_charges_e": {"Na": 0.89, "Co": 1.5, "H": 0.04, "C": 1.74, "O": -1.29}, "mean_basin_volumes_Å3": {"Na": 8.0, "Co": 9.6, "H": 7.8, "C": 6.5, "O": 16.3}}, "ground_state": {"method": "r²SCAN+U", "program": "our DFT code", "energy_above_hull_meV_per_atom": 120, "magnetic_order": "antiferromagnetic"}, "notes_on_the_results": {"notes": ["The basins leave out 13% of the cell, where the density is under 0.001 electrons per bohr³.", "The remaining notes are on the crystal's structure and ground state.", "The lowest calculated mixture of competing phases rests on the fitted energy of Co, with which that metal's compounds are usually off by 0.1 eV for each of its atoms, and seldom by over 0.3. Alloys and other metal-rich compounds of Co are left out in r²SCAN+U, and one of them might lower the mixture."]}, "run_times": {"this_property": ["Our DFT code, r²SCAN+U single point with Bader charges (56 atoms, 54 k-points, spin-polarised): 4.7 min on 16 vCPUs (Intel Xeon)."]}}